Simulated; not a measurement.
{"formula": "Cr4Rh5Ir4", "space_group": "I4/m", "property": "altermagnetism and spin splitting", "method": {"name": "r²SCAN", "program": "dft", "known_error": "Its classing of a given order agreed with a second analysis for all 137 antiferromagnets in our tests, so it is as sure as the calculated order and structure."}, "notes": ["In the calculated order, spins are opposed in all of the Cr–Cr pairs at 2.73 Å and in none at 3.72 Å. The real crystal's pattern can be another.", "The values leave out spin–orbit coupling.", "The remaining notes are on the crystal's structure and ground state.", "r²SCAN puts the magnetic metals Cr, Fe and Co too low in energy beside many of their compounds, so one that has been made can seem unstable, most of all where that element is among its competing phases.", "r²SCAN can give a metal moments that are too large, or that the real one lacks, and can choose the wrong order."], "structure": {"cell": {"a": 9.664, "c": 3.808}, "sites": [["Cr", "8h", 0.1513, 0.2263, 0], ["Rh", "2a", 0, 0, 0], ["Rh", "8h", 0.3083, 0.4597, 0], ["Ir", "8h", 0.0795, 0.616, 0]], "relaxed_in": "r²SCAN", "starting_structure": "a calculated one from the Alexandria database"}, "values": {"is_altermagnet": false, "largest_spin_moment_within_a_sphere_μB": 2.65, "best_other_order_less_best_altermagnet_meV_per_magnetic_atom": -149}, "ground_state": {"method": "r²SCAN", "program": "dft", "energy_above_hull_meV_per_atom": 43, "magnetic_order": "antiferromagnetic"}, "notes_on_the_results": {"notes": ["It isn't an altermagnet, since a translation takes one spin's atoms to the other's, which makes the two spins' bands the same at every k-point. Of the orders that were searched, the best altermagnet lies 149 meV per Cr higher. That compares the best order of each sort on the structure and k-points of the search's rougher runs, and so leaves out what each gains by relaxing."]}}